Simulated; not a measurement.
{"material": "amorphous Tb₀.₉Hf₀.₁O₁.₅₅ on Ga₂AsP", "family": "amorphous insulators on silicon, germanium and other cubic channels", "design": {"channel": "Ga2AsP", "host": "Tb", "guest": "Hf", "share": 0.1, "nitrogen": 0}, "what": "one periodic stack of amorphous Tb₀.₉Hf₀.₁O₁.₅₅ and Ga₂AsP(001), with two interfaces", "formula": "Ga48Hf5Tb42As20O85P20", "method": "A stack is periodic, with two abrupt interfaces on Ga₂AsP(001), and has no native oxide, interlayer, hydrogen or fixed charge. Both of the channel's faces end in Ga. The insulator has just enough extra anions to take the electrons of the faces' cut bonds. The channel is an unstrained, ordered cell of eight atoms, and not a random alloy. The insulator was melted and quenched between the faces by the learned potential PET-MAD, with every mass set to 25 u, under restraints that keep the channel whole, its back bonds free of anions, the anions apart and the film unpolarised. Then r²SCAN relaxed it for up to about eight steps at one k-point, with the channel's inner planes held, and lined up the two sides by the potentials at their atoms. The insulator's edges are medians over 6 cells of the glass alone, which PET-MAD quenched and r²SCAN relaxed. They are from PBE0 with 1/ε∞ of exact exchange, in one snapshot of PET-MAD's zero-point and 300 K vibrations. The channel's edges are HSE06's at r²SCAN's lattice, with the valence edge raised as spin–orbit coupling raises r²SCAN's. The code is our DFT code, but for the channel's lattice and spin–orbit shift and the glass's ε∞, which are VASP's.", "check_against_measurements": {"summary": "This method failed its check, against internal photoemission from one group on 12 channels and photoemission from seven groups on silicon. Between channels, a change in the insulator's conduction edge over the channel's valence edge was 0.68 eV off (root mean square), where 0.5 was allowed and predicting no change gives 0.70. A change of insulator was 0.69 eV off for electrons, against 0.64, and 0.87 for holes, against 0.92. Without silica, both were about twice as far off as predicting no change. Against internal photoemission, the conduction edges of insulators other than silica lay 0.5 eV too low on silicon, on average, and 0.5 eV too high on germanium. Barriers for holes were 0.7 eV too high on average, and Al₂O₃'s and HfO₂'s on silicon 0.9 to 2.3 eV too high. Nine of the alloy channels weren't compared, SiGe among them. The channel's gap, which the barrier for electrons subtracts, is unchecked, as are the density, the permittivity and the bonds.", "properties": {}}, "known_limit": "Where our DFT code holds a lanthanide's 4f shell in the core, it uses pslibrary's PAW files with an added f projector. That projector was set by agreement with VASP, so a repeat in VASP isn't wholly independent.", "caveats": ["The potential feels no long-range field, and it sets where the ions near the interface end up, and so the interface's dipole. Melting eight pairs again in r²SCAN moved their mean barriers by up to 0.7 eV, and the standard errors leave that out.", "A stack has a gap if r²SCAN gives it over 0.3 eV at its one k-point. The others are averaged in, and the mean is unsound if they are the majority.", "The learned potential treated Tb as Y. DFT has Tb with its 4f shell in the core, so the edges leave out any 4f levels.", "By our own rule, a cell is partly crystallised if its cations' strongest Bragg peak is over half a perfect crystal's. Glassy ones have 0.15 to 0.4 of it, and some lie between.", "The hybrid's gaps of these glasses can miss those of real films by about 2 eV either way. Silica's is 9.9 eV against a measured 8.9 (Afanas'ev and Stesmans, 2000)."], "this_stack": {"electron_barrier_ev": 1.591, "hole_barrier_ev": 2.303, "r2scan_gap_at_one_k_point_ev": 1.679}, "mean_of_all_stacks": {"electron_barrier_ev": 1.497, "hole_barrier_ev": 2.395, "percent_with_a_gap": 100.0}, "partly_crystallised": false, "strongest_bragg_peak_of_the_cations": 0.255, "mean_atom_of_the_channel_faces": {"bonds_to_insulator_anions": 2.0, "bonds_to_insulator_cations": 0.0, "bonds_along_the_face": 0.0, "share_with_under_four_bonds": 0.062}, "largest_force_left_ev_angstrom": 0.096, "quench_ps": 13.8, "structure_from_learned_potential": {"lattice_angstrom": [[11.115, 0.0, 0.0], [0.0, 11.115, 0.0], [0.0, 0.0, 32.34]], "sites_fractional": [["Ga", 0.0346, 0.0012, 0.4246], ["Ga", 0.2258, 0.2498, 0.4347], ["Ga", 0.0397, 0.5604, 0.4358], ["Ga", 0.2482, 0.7721, 0.422], ["Ga", 0.4589, 0.9792, 0.4369], ["Ga", 0.7735, 0.284, 0.4275], ["Ga", 0.4996, 0.5562, 0.4556], ["Ga", 0.7376, 0.744, 0.4283], ["P", 0.1217, 0.3917, 0.3945], ["As", 0.372, 0.1346, 0.3903], ["P", 0.1313, 0.8828, 0.3778], ["As", 0.3826, 0.624, 0.3927], ["P", 0.6285, 0.3885, 0.3902], ["As", 0.8756, 0.1199, 0.3902], ["P", 0.6142, 0.8813, 0.3921], ["As", 0.8841, 0.6339, 0.3873], ["Ga", 0.0021, 0.2527, 0.3461], ["Ga", 0.2578, 0.0142, 0.3416], ["Ga", 0.0048, 0.7515, 0.3411], ["Ga", 0.2507, 0.5019, 0.3469], ["Ga", 0.515, 0.2556, 0.347], ["Ga", 0.741, 0.0007, 0.3456], ["Ga", 0.5043, 0.7493, 0.3462], ["Ga", 0.749, 0.4988, 0.3447], ["P", 0.125, 0.125, 0.3007], ["As", 0.375, 0.375, 0.3007], ["P", 0.125, 0.625, 0.3007], ["As", 0.375, 0.875, 0.3007], ["P", 0.625, 0.125, 0.3007], ["As", 0.875, 0.375, 0.3007], ["P", 0.625, 0.625, 0.3007], ["As", 0.875, 0.875, 0.3007], ["Ga", 0.0044, 0.0, 0.2578], ["Ga", 0.2456, 0.25, 0.2578], ["Ga", 0.0044, 0.5, 0.2578], ["Ga", 0.2456, 0.75, 0.2578], ["Ga", 0.5044, 0.0, 0.2578], ["Ga", 0.7456, 0.25, 0.2578], ["Ga", 0.5044, 0.5, 0.2578], ["Ga", 0.7456, 0.75, 0.2578], ["P", 0.125, 0.375, 0.2148], ["As", 0.375, 0.125, 0.2148], ["P", 0.125, 0.875, 0.2148], ["As", 0.375, 0.625, 0.2148], ["P", 0.625, 0.375, 0.2148], ["As", 0.875, 0.125, 0.2148], ["P", 0.625, 0.875, 0.2148], ["As", 0.875, 0.625, 0.2148], ["Ga", 0.0044, 0.25, 0.1718], ["Ga", 0.2456, 0.0, 0.1718], ["Ga", 0.0044, 0.75, 0.1718], ["Ga", 0.2456, 0.5, 0.1718], ["Ga", 0.5044, 0.25, 0.1718], ["Ga", 0.7456, 0.0, 0.1718], ["Ga", 0.5044, 0.75, 0.1718], ["Ga", 0.7456, 0.5, 0.1718], ["P", 0.125, 0.125, 0.1289], ["As", 0.375, 0.375, 0.1289], ["P", 0.125, 0.625, 0.1289], ["As", 0.375, 0.875, 0.1289], ["P", 0.625, 0.125, 0.1289], ["As", 0.875, 0.375, 0.1289], ["P", 0.625, 0.625, 0.1289], ["As", 0.875, 0.875, 0.1289], ["Ga", 0.0068, 0.9983, 0.0842], ["Ga", 0.2484, 0.249, 0.0843], ["Ga", 0.0003, 0.5035, 0.0877], ["Ga", 0.2427, 0.7549, 0.0855], ["Ga", 0.4942, 0.011, 0.0856], ["Ga", 0.7465, 0.2494, 0.0845], ["Ga", 0.5074, 0.4994, 0.0844], ["Ga", 0.7442, 0.7497, 0.0865], ["P", 0.1226, 0.3805, 0.0462], ["As", 0.3758, 0.134, 0.0346], ["P", 0.1254, 0.8761, 0.0384], ["As", 0.3783, 0.6322, 0.0449], ["P", 0.6308, 0.3747, 0.0373], ["As", 0.8785, 0.1251, 0.0408], ["P", 0.6181, 0.8814, 0.047], ["As", 0.8727, 0.6237, 0.0424], ["Ga", 0.9921, 0.2753, 0.002], ["Ga", 0.2585, 0.9853, 0.992], ["Ga", 0.0222, 0.7239, 0.9991], ["Ga", 0.2378, 0.5135, 0.0058], ["Ga", 0.5345, 0.2421, 0.9885], ["Ga", 0.7252, 0.0111, 0.0044], ["Ga", 0.4829, 0.7814, 0.0035], ["Ga", 0.7804, 0.4741, 0.9956], ["O", 0.8065, 0.0328, 0.5464], ["O", 0.1948, 0.8469, 0.7501], ["O", 0.2814, 0.2621, 0.4876], ["O", 0.1412, 0.6225, 0.9773], ["Tb", 0.1339, 0.5913, 0.706], ["O", 0.4458, 0.4139, 0.5779], ["O", 0.9649, 0.5299, 0.8841], ["O", 0.9466, 0.1388, 0.7798], ["O", 0.1078, 0.0602, 0.7094], ["O", 0.1603, 0.4169, 0.9101], ["O", 0.0819, 0.4102, 0.6968], ["Tb", 0.4109, 0.2008, 0.6232], ["Tb", 0.2986, 0.9545, 0.7009], ["O", 0.5905, 0.4049, 0.7386], ["Tb", 0.1142, 0.2447, 0.5871], ["O", 0.5002, 0.6155, 0.629], ["Hf", 0.3431, 0.5088, 0.619], ["Tb", 0.2675, 0.0651, 0.5031], ["O", 0.3394, 0.4293, 0.9728], ["Tb", 0.2643, 0.2657, 0.9378], ["O", 0.3395, 0.9039, 0.5478], ["Tb", 0.8506, 0.1923, 0.8358], ["O", 0.3561, 0.621, 0.9038], ["O", 0.323, 0.5507, 0.683], ["Tb", 0.6871, 0.0486, 0.9086], ["O", 0.3702, 0.8709, 0.9753], ["O", 0.7908, 0.6159, 0.8178], ["O", 0.6096, 0.204, 0.5617], ["O", 0.3266, 0.8787, 0.4587], ["O", 0.97, 0.5747, 0.7483], ["O", 0.3626, 0.1661, 0.6951], ["O", 0.4636, 0.6503, 0.5039], ["O", 0.117, 0.1231, 0.4532], ["O", 0.8377, 0.3567, 0.7145], ["O", 0.1907, 0.6124, 0.8319], ["O", 0.1987, 0.2749, 0.7598], ["O", 0.7417, 0.7307, 0.8879], ["Tb", 0.9924, 0.5865, 0.8145], ["Tb", 0.6299, 0.4677, 0.6047], ["Tb", 0.4984, 0.285, 0.8617], ["O", 0.7464, 0.5443, 0.6561], ["Tb", 0.9231, 0.4238, 0.6509], ["O", 0.4009, 0.7927, 0.834], ["O", 0.611, 0.1352, 0.7275], ["Hf", 0.7739, 0.18, 0.585], ["O", 0.7151, 0.5471, 0.9484], ["O", 0.5546, 0.4838, 0.8749], ["O", 0.6506, 0.6241, 0.4533], ["O", 0.5069, 0.4046, 0.4715], ["Tb", 0.4394, 0.2554, 0.7514], ["Tb", 0.6752, 0.2796, 0.6893], ["O", 0.0031, 0.2305, 0.6433], ["O", 0.7042, 0.83, 0.6533], ["O", 0.3221, 0.2213, 0.8777], ["O", 0.9656, 0.572, 0.4877], ["Tb", 0.5323, 0.5533, 0.6949], ["Tb", 0.1905, 0.9385, 0.5937], ["Tb", 0.2192, 0.1924, 0.8215], ["Tb", 0.7989, 0.8833, 0.5923], ["Tb", 0.1826, 0.2403, 0.6852], ["Hf", 0.7511, 0.7391, 0.9461], ["Tb", 0.3888, 0.8222, 0.9076], ["O", 0.8803, 0.7297, 0.5546], ["O", 0.9312, 0.7385, 0.9522], ["O", 0.1833, 0.8227, 0.8914], ["Hf", 0.9913, 0.3477, 0.9091], ["O", 0.2454, 0.618, 0.5842], ["O", 0.9946, 0.9288, 0.4747], ["O", 0.6828, 0.6547, 0.7288], ["O", 0.108, 0.0831, 0.5452], ["O", 0.4766, 0.0604, 0.4862], ["Tb", 0.0459, 0.6636, 0.5928], ["O", 0.6428, 0.1243, 0.9727], ["O", 0.2926, 0.8557, 0.6446], ["O", 0.0633, 0.2319, 0.9533], ["O", 0.2527, 0.3467, 0.6265], ["O", 0.4092, 0.388, 0.8111], ["Tb", 0.9685, 0.0326, 0.6613], ["Tb", 0.5225, 0.0111, 0.5515], ["Tb", 0.661, 0.6886, 0.52], ["O", 0.4864, 0.8824, 0.7024], ["O", 0.8799, 0.9141, 0.714], ["O", 0.9994, 0.8844, 0.6185], ["Tb", 0.5011, 0.8322, 0.635], ["O", 0.4978, 0.2997, 0.9359], ["Tb", 0.823, 0.7088, 0.6854], ["O", 0.791, 0.0645, 0.6317], ["O", 0.7155, 0.5155, 0.5465], ["O", 0.0387, 0.212, 0.8685], ["O", 0.9929, 0.4728, 0.5854], ["Tb", 0.7604, 0.5149, 0.8768], ["O", 0.6436, 0.1496, 0.8499], ["O", 0.1095, 0.7861, 0.5409], ["O", 0.3591, 0.1543, 0.5584], ["O", 0.7583, 0.3207, 0.6247], ["O", 0.1407, 0.6901, 0.4586], ["O", 0.8624, 0.0035, 0.8724], ["Tb", 0.1426, 0.6161, 0.9072], ["Tb", 0.803, 0.8203, 0.8308], ["Tb", 0.2962, 0.7334, 0.5201], ["O", 0.9216, 0.2504, 0.5554], ["Tb", 0.6638, 0.9478, 0.7198], ["O", 0.6751, 0.9108, 0.7897], ["Tb", 0.5173, 0.9754, 0.822], ["O", 0.4059, 0.1247, 0.8004], ["O", 0.9893, 0.7961, 0.8117], ["Tb", 0.8814, 0.436, 0.528], ["Tb", 0.4574, 0.2998, 0.521], ["O", 0.2147, 0.0479, 0.9418], ["O", 0.8174, 0.3243, 0.8878], ["O", 0.9019, 0.3867, 0.9718], ["O", 0.4993, 0.0246, 0.6186], ["Hf", 0.9711, 0.7611, 0.4997], ["Tb", 0.3912, 0.57, 0.8381], ["O", 0.8479, 0.2903, 0.477], ["Tb", 0.0207, 0.9622, 0.7604], ["O", 0.1508, 0.0077, 0.8292], ["Tb", 0.4941, 0.517, 0.9397], ["O", 0.5542, 0.7192, 0.9561], ["O", 0.5356, 0.9462, 0.8885], ["Tb", 0.2054, 0.8152, 0.8188], ["O", 0.2035, 0.1051, 0.6287], ["O", 0.0023, 0.6301, 0.6592], ["O", 0.8928, 0.3884, 0.8046], ["O", 0.7965, 0.788, 0.4802], ["Tb", 0.9951, 0.3161, 0.7532], ["O", 0.7496, 0.9166, 0.9579], ["Tb", 0.7631, 0.5003, 0.7599], ["O", 0.615, 0.8354, 0.5665], ["Tb", 0.9466, 0.1107, 0.5054], ["Tb", 0.0757, 0.0047, 0.892], ["O", 0.5212, 0.3705, 0.6574]]}, "structure_after_r2scan": {"lattice_angstrom": [[11.115, 0.0, 0.0], [0.0, 11.115, 0.0], [0.0, 0.0, 32.34]], "sites_fractional": [["Ga", 0.0279, 0.9944, 0.4234], ["Ga", 0.2193, 0.2415, 0.4341], ["Ga", 0.0384, 0.5539, 0.4345], ["Ga", 0.2454, 0.7702, 0.4216], ["Ga", 0.4542, 0.9806, 0.4363], ["Ga", 0.7698, 0.2774, 0.4258], ["Ga", 0.4965, 0.5469, 0.4532], ["Ga", 0.7317, 0.7378, 0.4274], ["P", 0.1206, 0.3878, 0.3935], ["As", 0.3694, 0.1339, 0.3894], ["P", 0.1283, 0.8788, 0.3768], ["As", 0.3789, 0.6228, 0.3921], ["P", 0.6258, 0.3857, 0.3896], ["As", 0.8724, 0.1159, 0.3888], ["P", 0.6106, 0.8792, 0.392], ["As", 0.8819, 0.6312, 0.3869], ["Ga", 0.0017, 0.2516, 0.3462], ["Ga", 0.2551, 0.0114, 0.3417], ["Ga", 0.002, 0.7483, 0.3408], ["Ga", 0.249, 0.5012, 0.3466], ["Ga", 0.5134, 0.2543, 0.3464], ["Ga", 0.7378, 0.9971, 0.3453], ["Ga", 0.5023, 0.7477, 0.346], ["Ga", 0.7472, 0.4973, 0.3448], ["P", 0.125, 0.125, 0.3007], ["As", 0.375, 0.375, 0.3007], ["P", 0.125, 0.625, 0.3007], ["As", 0.375, 0.875, 0.3007], ["P", 0.625, 0.125, 0.3007], ["As", 0.875, 0.375, 0.3007], ["P", 0.625, 0.625, 0.3007], ["As", 0.875, 0.875, 0.3007], ["Ga", 0.0044, 0.0, 0.2578], ["Ga", 0.2456, 0.25, 0.2578], ["Ga", 0.0044, 0.5, 0.2578], ["Ga", 0.2456, 0.75, 0.2578], ["Ga", 0.5044, 0.0, 0.2578], ["Ga", 0.7456, 0.25, 0.2578], ["Ga", 0.5044, 0.5, 0.2578], ["Ga", 0.7456, 0.75, 0.2578], ["P", 0.125, 0.375, 0.2148], ["As", 0.375, 0.125, 0.2148], ["P", 0.125, 0.875, 0.2148], ["As", 0.375, 0.625, 0.2148], ["P", 0.625, 0.375, 0.2148], ["As", 0.875, 0.125, 0.2148], ["P", 0.625, 0.875, 0.2148], ["As", 0.875, 0.625, 0.2148], ["Ga", 0.0044, 0.25, 0.1718], ["Ga", 0.2456, 0.0, 0.1718], ["Ga", 0.0044, 0.75, 0.1718], ["Ga", 0.2456, 0.5, 0.1718], ["Ga", 0.5044, 0.25, 0.1718], ["Ga", 0.7456, 0.0, 0.1718], ["Ga", 0.5044, 0.75, 0.1718], ["Ga", 0.7456, 0.5, 0.1718], ["P", 0.125, 0.125, 0.1289], ["As", 0.375, 0.375, 0.1289], ["P", 0.125, 0.625, 0.1289], ["As", 0.375, 0.875, 0.1289], ["P", 0.625, 0.125, 0.1289], ["As", 0.875, 0.375, 0.1289], ["P", 0.625, 0.625, 0.1289], ["As", 0.875, 0.875, 0.1289], ["Ga", 0.0077, 0.9968, 0.0843], ["Ga", 0.2486, 0.2471, 0.0844], ["Ga", 0.0015, 0.5019, 0.0873], ["Ga", 0.2435, 0.7529, 0.0854], ["Ga", 0.4951, 0.0094, 0.0857], ["Ga", 0.747, 0.247, 0.0846], ["Ga", 0.5092, 0.497, 0.0846], ["Ga", 0.7458, 0.7475, 0.0866], ["P", 0.1211, 0.3758, 0.0459], ["As", 0.3746, 0.1298, 0.0344], ["P", 0.1241, 0.8718, 0.038], ["As", 0.3782, 0.6273, 0.0452], ["P", 0.6303, 0.3699, 0.0372], ["As", 0.8774, 0.1209, 0.041], ["P", 0.6173, 0.8761, 0.048], ["As", 0.872, 0.621, 0.0413], ["Ga", 0.9916, 0.268, 0.0017], ["Ga", 0.2594, 0.9779, 0.9921], ["Ga", 0.0231, 0.7184, 0.9977], ["Ga", 0.2383, 0.5072, 0.0059], ["Ga", 0.5328, 0.234, 0.989], ["Ga", 0.7255, 0.003, 0.0054], ["Ga", 0.4845, 0.7747, 0.0038], ["Ga", 0.7813, 0.4663, 0.9959], ["O", 0.7879, 0.0182, 0.5459], ["O", 0.1886, 0.833, 0.7487], ["O", 0.27, 0.2517, 0.4876], ["O", 0.1424, 0.616, 0.9772], ["Tb", 0.1268, 0.5837, 0.7051], ["O", 0.4371, 0.3956, 0.5768], ["O", 0.9626, 0.5165, 0.8824], ["O", 0.9372, 0.1148, 0.7814], ["O", 0.097, 0.0564, 0.7119], ["O", 0.1558, 0.4058, 0.9112], ["O", 0.0757, 0.4008, 0.6991], ["Tb", 0.4157, 0.1928, 0.621], ["Tb", 0.2948, 0.9426, 0.6997], ["O", 0.5879, 0.39, 0.7368], ["Tb", 0.1052, 0.2278, 0.5866], ["O", 0.4927, 0.5972, 0.6264], ["Hf", 0.3359, 0.4935, 0.618], ["Tb", 0.2555, 0.0513, 0.5022], ["O", 0.3375, 0.4196, 0.9731], ["Tb", 0.2629, 0.2548, 0.9389], ["O", 0.3337, 0.8872, 0.5456], ["Tb", 0.8467, 0.1705, 0.8379], ["O", 0.3526, 0.6103, 0.9046], ["O", 0.3136, 0.536, 0.6804], ["Tb", 0.6815, 0.0368, 0.9104], ["O", 0.3715, 0.8643, 0.9759], ["O", 0.788, 0.6001, 0.8185], ["O", 0.5947, 0.1905, 0.5662], ["O", 0.3232, 0.8811, 0.4561], ["O", 0.9477, 0.587, 0.7437], ["O", 0.3577, 0.1493, 0.6918], ["O", 0.4607, 0.643, 0.5009], ["O", 0.111, 0.1151, 0.4514], ["O", 0.8343, 0.3379, 0.7149], ["O", 0.188, 0.5999, 0.8313], ["O", 0.2048, 0.259, 0.7589], ["O", 0.7392, 0.7198, 0.8892], ["Tb", 0.9901, 0.5699, 0.8124], ["Tb", 0.6222, 0.4484, 0.6035], ["Tb", 0.4971, 0.2761, 0.862], ["O", 0.7315, 0.5268, 0.6592], ["Tb", 0.916, 0.4108, 0.652], ["O", 0.3988, 0.7797, 0.8342], ["O", 0.6026, 0.116, 0.7277], ["Hf", 0.7641, 0.1644, 0.5858], ["O", 0.7157, 0.5381, 0.9487], ["O", 0.5501, 0.4742, 0.8761], ["O", 0.6486, 0.6127, 0.4509], ["O", 0.4921, 0.3956, 0.4701], ["Tb", 0.429, 0.2434, 0.7515], ["Tb", 0.6695, 0.2623, 0.6899], ["O", 0.9954, 0.2236, 0.6441], ["O", 0.6965, 0.8119, 0.6539], ["O", 0.3191, 0.2169, 0.8775], ["O", 0.9631, 0.5605, 0.4863], ["Tb", 0.5361, 0.5409, 0.6933], ["Tb", 0.1815, 0.9195, 0.592], ["Tb", 0.2147, 0.1787, 0.8224], ["Tb", 0.7904, 0.867, 0.5935], ["Tb", 0.1793, 0.2304, 0.6844], ["Hf", 0.7534, 0.7285, 0.9471], ["Tb", 0.3831, 0.8121, 0.9086], ["O", 0.8715, 0.7136, 0.5527], ["O", 0.9367, 0.7284, 0.9491], ["O", 0.1801, 0.8112, 0.8911], ["Hf", 0.9887, 0.3353, 0.909], ["O", 0.2391, 0.6025, 0.5818], ["O", 0.9893, 0.9169, 0.4727], ["O", 0.6748, 0.6441, 0.7303], ["O", 0.0942, 0.0663, 0.5437], ["O", 0.4704, 0.0621, 0.4862], ["Tb", 0.0365, 0.648, 0.5912], ["O", 0.6407, 0.1147, 0.974], ["O", 0.2856, 0.8398, 0.6436], ["O", 0.0594, 0.2169, 0.9531], ["O", 0.2474, 0.3273, 0.6252], ["O", 0.4126, 0.3779, 0.8101], ["Tb", 0.972, 0.0203, 0.6596], ["Tb", 0.515, 0.9928, 0.5507], ["Tb", 0.6573, 0.6741, 0.5192], ["O", 0.4787, 0.8643, 0.7019], ["O", 0.8764, 0.8956, 0.7126], ["O", 0.9917, 0.8625, 0.6173], ["Tb", 0.4943, 0.814, 0.6342], ["O", 0.4968, 0.2887, 0.936], ["Tb", 0.8238, 0.695, 0.6889], ["O", 0.7886, 0.0487, 0.6314], ["O", 0.7084, 0.4972, 0.5446], ["O", 0.0355, 0.1974, 0.8689], ["O", 0.9863, 0.4551, 0.5845], ["Tb", 0.7566, 0.5053, 0.8785], ["O", 0.6387, 0.1331, 0.8497], ["O", 0.101, 0.7748, 0.5395], ["O", 0.3418, 0.1384, 0.5588], ["O", 0.7532, 0.306, 0.6248], ["O", 0.1387, 0.6828, 0.4571], ["O", 0.8567, 0.9906, 0.8734], ["Tb", 0.1347, 0.6072, 0.9074], ["Tb", 0.7997, 0.805, 0.8315], ["Tb", 0.289, 0.7127, 0.5207], ["O", 0.9095, 0.2336, 0.5551], ["Tb", 0.6581, 0.928, 0.72], ["O", 0.6728, 0.8954, 0.7896], ["Tb", 0.5168, 0.9659, 0.8225], ["O", 0.4001, 0.1122, 0.8008], ["O", 0.9868, 0.7815, 0.8121], ["Tb", 0.8768, 0.4218, 0.5268], ["Tb", 0.4487, 0.2815, 0.5186], ["O", 0.2177, 0.0366, 0.9409], ["O", 0.8149, 0.313, 0.8863], ["O", 0.9011, 0.3783, 0.9708], ["O", 0.4895, 0.0065, 0.6175], ["Hf", 0.9647, 0.7492, 0.4983], ["Tb", 0.3899, 0.5617, 0.8389], ["O", 0.8413, 0.2774, 0.4757], ["Tb", 0.0132, 0.9416, 0.76], ["O", 0.1475, 0.994, 0.8302], ["Tb", 0.4921, 0.5086, 0.9414], ["O", 0.5557, 0.7106, 0.9568], ["O", 0.5318, 0.934, 0.889], ["Tb", 0.2028, 0.8027, 0.8185], ["O", 0.1689, 0.0793, 0.63], ["O", 0.9957, 0.6133, 0.6573], ["O", 0.9067, 0.3789, 0.8007], ["O", 0.7898, 0.7793, 0.4793], ["Tb", 0.9917, 0.2827, 0.7517], ["O", 0.7516, 0.9056, 0.9593], ["Tb", 0.7618, 0.4864, 0.7593], ["O", 0.6064, 0.8169, 0.5669], ["Tb", 0.9312, 0.0951, 0.5047], ["Tb", 0.0727, 0.9906, 0.8934], ["O", 0.5163, 0.3521, 0.6561]]}, "definitions": "The barrier for holes is the channel's valence edge less the insulator's, and that for electrons is the insulator's conduction edge less the channel's. By our own rule, the glass's valence edge passes over one filled level for every 20 anions, which in oxides usually puts it 0.2 to 0.7 eV under the highest, and with nitrogen can put it further. Its conduction edge passes over up to as many empty levels that are spread over fewer than ten atoms.", "run_times": ["r²SCAN and HSE06 on the channel's crystal in our DFT code (8 atoms): 49 s on 16 vCPUs (AMD EPYC).", "melt, quench and vibrations of the glass with PET-MAD, 6 runs (97 atoms): 772 to 885 s each on 4 vCPUs (Intel Xeon).", "r²SCAN relaxation of the glass in our DFT code, 6 runs (97 atoms): 144 to 736 s each on 16 vCPUs (AMD EPYC, Intel Xeon).", "levels of the glass in our DFT code, once with HSE06 and twice with dielectric-dependent PBE0, 6 runs (97 atoms): 218 to 543 s each on 16 vCPUs (AMD EPYC, Intel Xeon).", "melt and quench of the insulator on the channel with PET-MAD, 10 runs (220 atoms): 652 to 1,135 s each on 16 vCPUs (AMD EPYC, Intel Xeon).", "r²SCAN relaxation of the stack in our DFT code, 10 runs (220 atoms): 231 to 627 s each on 16 vCPUs (AMD EPYC, Intel Xeon)."]}